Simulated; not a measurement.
{"formula": "SrSO4", "space_group": "I4_1/a", "property": "Bader charges", "method": {"name": "r²SCAN, with Bader's analysis of the density", "program": "our DFT code", "known_error": "In our tests on over 100 crystals, our DFT code's and VASP's mean charges of an element differed by 0.01 e in the median, and by about 0.3 e at most, in perchlorates, where our DFT code's match a calculation with all the electrons."}, "notes": ["A Bader charge is not an oxidation state: in a salt it's usually smaller, and in an alloy it also counts how the atoms share the space.", "Our own script averages the atoms' charges, and gives any maximum of the density on a bond between two like atoms of a non-metal or metalloid to those atoms.", "The remaining notes are on the crystal's structure and ground state.", "The gap in r²SCAN is typically 20 to 30% too narrow, by our tests."], "values": {"mean_charges_e": {"Sr": 1.73, "S": 4.1, "O": -1.46}, "mean_basin_volumes_Å3": {"Sr": 16.6, "S": 3.3, "O": 14.2}}, "structure": {"origin_choice": 2, "cell": {"a": 5.018, "c": 12.175}, "sites": [["Sr", "4a", 0, 0.25, 0.125], ["S", "4b", 0, 0.25, 0.625], ["O", "16f", 0.0851, 0.0211, 0.6933]], "relaxed_in": "r²SCAN", "starting_structure": "a calculated one from the Open Quantum Materials Database"}, "ground_state": {"method": "r²SCAN", "program": "our DFT code", "energy_above_hull_meV_per_atom": 37, "magnetic_order": "none"}, "notes_on_the_results": {"notes": ["The remaining notes are on the crystal's structure and ground state.", "The crystal lies 37 meV per atom above another structure of this formula, one built by analogy with a form of SrSeO₄, in space group P2_1/c.", "Another structure of this formula, a measured one (COD 9004483) in space group Pnma, lies 34 meV per atom below the crystal."]}, "run_times": {"this_property": ["Our DFT code, r²SCAN single point with Bader charges (12 atoms, 243 k-points): 30 s on 4 vCPUs (Intel Xeon)."]}}